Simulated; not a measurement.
{"formula": "La2IrGa8", "space_group": "P4/mmm", "property": "Bader charges", "method": {"name": "r²SCAN, with Bader's analysis of the density", "program": "our DFT code", "known_error": "In our tests on over 100 crystals, our DFT code's and VASP's mean charges of an element differed by 0.01 e in the median, and by about 0.3 e at most, in perchlorates, where our DFT code's match a calculation with all the electrons."}, "notes": ["Sites are numbered by element in the order of the structure's list, and are given only where an element's atoms differ by 0.05 e or more.", "A Bader charge is not an oxidation state: in a salt it's usually smaller, and in an alloy it also counts how the atoms share the space.", "Our own script averages the atoms' charges, and gives any maximum of the density on a bond between two like atoms of a non-metal or metalloid to those atoms.", "Electrons between the atoms, as in an electride, count as an atom's unless the density has a maximum there.", "The values leave out spin–orbit coupling."], "values": {"mean_charges_e": {"La": 1.26, "Ir": -1.42, "Ga": -0.14}, "charges_of_unlike_sites_e": {"Ga1": -0.39, "Ga2": -0.46, "Ga3": 0.15}, "mean_basin_volumes_Å3": {"La": 21.2, "Ir": 23.2, "Ga": 19.9}}, "structure": {"cell": {"a": 4.414, "c": 11.527}, "sites": [["La", "2g", 0, 0, 0.3033], ["Ir", "1a", 0, 0, 0], ["Ga", "2e", 0, 0.5, 0.5], ["Ga", "2h", 0.5, 0.5, 0.2931], ["Ga", "4i", 0, 0.5, 0.1146]], "relaxed_in": "r²SCAN", "starting_structure": "a calculated one from the Alexandria database"}, "ground_state": {"method": "r²SCAN", "program": "our DFT code", "energy_above_hull_meV_per_atom": 120, "magnetic_order": "none"}, "run_times": {"this_property": ["Our DFT code, r²SCAN single point with Bader charges (11 atoms, 384 k-points): 33 s on 4 vCPUs (AMD EPYC)."]}}